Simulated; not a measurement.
{"formula": "Sr3Ga4O9", "space_group": "P-1", "property": "point defect", "of": {"defect": "interstitial H"}, "method": {"name": "DD-RSH-CAM supercell at one k-point, with the atoms relaxed from where r²SCAN left them after a search in PBEsol, and corrected for its size, with r²SCAN's changes of energy in a larger supercell of 256 atoms", "program": "VASP 6.6.1, with our DFT code for the band gap and the permittivities, and pydefect 0.10.1 for the correction", "known_error": "Hydrogen's levels were 0.13 eV from measured ones on average in eight semiconductors, though in wide gaps it came out deep where a shallow state is also seen; those tests had no larger supercell and no relaxation in the hybrid."}, "notes": ["Charges from +1 to −1 were calculated, in a supercell of 96 atoms whose images lie 11.8 Å apart. There, at one mean-value k-point, away from Γ, VASP relaxed 38 defect structures with PBEsol, and then, with r²SCAN, the best at each charge that the defect held. A relaxation stops, often at its first step in the second functional, once it is predicted to gain under 4 meV more in the first or 8 meV in the second, and that gain is counted. One that runs out of steps may have up to 50 meV left. The size correction (after Kumagai and Oba) uses a static permittivity of 8.3 to 10.1 by axis.", "Only its likeliest places were calculated, so a lower one may have been missed. Only the nearest neighbours are listed, so longer bonds may be left out.", "In our tests on nine oxides of Zn, Cd or main-group metals, DD-RSH-CAM's gap was always wider than the measured one, by 0.7 eV on average. So this gap may be too wide, and levels may lie nearer one edge or both than is given.", "The remaining notes are on the crystal's structure and ground state.", "The gap in r²SCAN is typically 20 to 30% too narrow, by our tests."], "structure": {"cell": {"a": 6.752, "b": 8.037, "c": 9.721, "alpha": 85.1, "beta": 72.56, "gamma": 74.36}, "sites": [["Sr", "2i", 0.0587, 0.0521, 0.1889], ["Sr", "2i", 0.1855, 0.5684, 0.177], ["Sr", "2i", 0.3132, 0.2148, 0.4605], ["Ga", "2i", 0.2511, 0.7496, 0.4434], ["Ga", "2i", 0.3355, 0.5515, 0.7336], ["Ga", "2i", 0.3906, 0.1709, 0.8006], ["Ga", "2i", 0.4388, 0.8055, 0.919], ["O", "2i", 0.0195, 0.8168, 0.3761], ["O", "2i", 0.206, 0.3734, 0.7632], ["O", "2i", 0.2171, 0.7409, 0.6383], ["O", "2i", 0.2425, 0.0155, 0.8984], ["O", "2i", 0.292, 0.2423, 0.2027], ["O", "2i", 0.3016, 0.6359, 0.9123], ["O", "2i", 0.377, 0.5223, 0.371], ["O", "2i", 0.4104, 0.801, 0.1143], ["O", "2i", 0.4368, 0.8973, 0.3849]], "relaxed_in": "r²SCAN", "starting_structure": "a calculated one from the Materials Project"}, "values": {"host_band_gap_eV": 6.76, "stable_charges": [1, -1], "transition_levels": [{"charges": "+1/-1", "above_valence_band_eV": 5.36, "below_conduction_band_eV": 1.4}]}, "ground_state": {"method": "r²SCAN", "program": "our DFT code", "energy_above_hull_meV_per_atom": 0, "magnetic_order": "none"}, "notes_on_the_results": {"notes": ["VASP then relaxed the perfect cell and three of the defect's structures in DD-RSH-CAM, on the same lattice. The perfect cell's atoms moved by up to 0.08 Å, which gained 0.56 eV, and the defect's structures were given the same moves beforehand. The valence-band top is the perfect cell's highest level, moved by r²SCAN's step from its k-point to the true top. The gap of 6.76 eV is DD-RSH-CAM's by our DFT code on r²SCAN's structure, plus the 0.16 eV by which relaxing widened it at the cell's k-point. DD-RSH-CAM's share of exact exchange falls from 100% at short range to 32% at long range, which is the inverse of the crystal's electronic permittivity, and is half way between at 0.4 Å.", "With r²SCAN, VASP also relaxed the states that are stable or nearly so in a larger supercell, of 256 atoms whose images lie 15.7 Å apart, and corrected them likewise. That changed their energies by 0.00 eV at +1 and +0.01 eV at −1. DD-RSH-CAM wasn't run in that cell, and its energies at those charges are given the same changes.", "As the Fermi level rises through the gap, the defect's charge goes from +1 to −1. (+1/−1) lies 5.36 eV above the valence-band top and 1.40 eV below the conduction-band bottom. It takes more than one electron at once (negative U), and there the charge 0 lies 1.01 eV higher.", "Counting from the valence-band top, the study from r²SCAN's energies, in HSE06's gap of 4.6 eV, has (+1/−1) at 3.65 eV. That puts (+1/−1) 0.99 eV below HSE06's conduction-band bottom.", "At a charge of +1, it has 1 O at 0.98 Å. At a charge of −1, it has 1 Ga at 1.78 Å and 1 Sr at 2.61 Å.", "The defect's own relaxation in DD-RSH-CAM gained 0.09 eV at +1, 0.52 eV at 0 and 0.05 eV at −1.", "From H₂ gas at 1000 K and 1 bar, whatever else that would form, H⁺ costs −3.71 eV with the Fermi level at the valence-band top."]}, "run_times": {"this_property": ["Our DFT code, r²SCAN DFPT permittivity and Born charges with their ground state (32 atoms, 24 k-points, further k-points of its own for the field's response): 49 s on 16 vCPUs (AMD EPYC).", "Our DFT code, RPA@r²SCAN dielectric matrix at one q-point with its ground state (32 atoms, 2 k-points, 2,022 empty bands, 150 eV screening cutoff): 63 s on 16 vCPUs (AMD EPYC).", "Our DFT code, DD-RSH-CAM single point (32 atoms, 12 k-points): 4.8 min on 16 vCPUs (Intel Xeon).", "Our DFT code, DD-RSH-CAM's screened stand-in single point with band energies (32 atoms, 12 k-points, bands at 7 k-points): 6.5 min on 16 vCPUs (AMD EPYC).", "Our DFT code, r²SCAN single point (32 atoms, 24 k-points): 13 s on 4 vCPUs (Intel Xeon 6975P-C).", "Our DFT code, HSE06 single point with band energies (32 atoms, 12 k-points, bands at 7 k-points): 5.2 min on 16 vCPUs (AMD EPYC).", "Our DFT code, r²SCAN single point with band energies (32 atoms, 60 k-points, bands at 4 k-points): 36 s on 4 vCPUs (AMD EPYC 9R45).", "Our DFT code, r²SCAN DFPT Γ-point phonons, permittivity and Born charges with their ground state (32 atoms, 24 k-points, further k-points of its own for the field's response): 2.4 min on 16 vCPUs (AMD EPYC).", "pydefect, finite-size charge corrections, 44 runs: 2 to 4 s each on 4 vCPUs, summing to 2.0 min.", "Its runs, timed or not, include those on the perfect crystal, and the semilocal search for the defect's structures."]}}